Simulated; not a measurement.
{"formula": "Ca2GeO4", "space_group": "P2_1/c", "property": "electric field gradients and quadrupole couplings", "method": {"name": "r²SCAN", "program": "dft", "known_error": "In our tests on 74 crystals, 83 quadrupole couplings of various elements lay typically 10% from the measured ones, and within 25% four times in five, though small ones can be far off."}, "notes": ["The gradients are for atoms at rest. Vzz is the tensor's principal value of largest size. A coupling is the size of eQVzz/h, for the isotope's tabulated quadrupole moment Q (Stone, IAEA, INDC(NDS)-0833, 2021). A site's number counts its element's sites in the structure's order.", "The remaining notes are on the crystal's structure and ground state.", "The gap in r²SCAN is typically 20 to 30% too narrow, by our tests."], "values": {"sites": {"Ca1": {"Vzz_1e21_V_per_m2": 2.82, "asymmetry": 0.78, "isotope": "43Ca", "quadrupole_coupling_size_MHz": 2.78, "highest_NQR_line_MHz": 0.556}, "Ca2": {"Vzz_1e21_V_per_m2": -2.58, "asymmetry": 0.54, "isotope": "43Ca", "quadrupole_coupling_size_MHz": 2.54, "highest_NQR_line_MHz": 0.528}, "Ge": {"Vzz_1e21_V_per_m2": 4.37, "asymmetry": 0.61, "isotope": "73Ge", "quadrupole_coupling_size_MHz": 20.7, "highest_NQR_line_MHz": 3.34}, "O1": {"Vzz_1e21_V_per_m2": 8.14, "asymmetry": 0.25, "Vzz_axis": "towards a neighbouring Ge", "isotope": "17O", "quadrupole_coupling_size_MHz": 5.04, "highest_NQR_line_MHz": 1.49}, "O2": {"Vzz_1e21_V_per_m2": 9.0, "asymmetry": 0.36, "Vzz_axis": "towards a neighbouring Ge", "isotope": "17O", "quadrupole_coupling_size_MHz": 5.57, "highest_NQR_line_MHz": 1.63}, "O3": {"Vzz_1e21_V_per_m2": 8.12, "asymmetry": 0.22, "Vzz_axis": "towards a neighbouring Ge", "isotope": "17O", "quadrupole_coupling_size_MHz": 5.03, "highest_NQR_line_MHz": 1.49}, "O4": {"Vzz_1e21_V_per_m2": 8.91, "asymmetry": 0.25, "Vzz_axis": "towards a neighbouring Ge", "isotope": "17O", "quadrupole_coupling_size_MHz": 5.52, "highest_NQR_line_MHz": 1.64}}}, "structure": {"cell": {"a": 5.653, "b": 6.886, "c": 10.444, "beta": 116.07}, "sites": [["Ca", "4e", 0.0066, -0.0008, 0.2952], ["Ca", "4e", 0.2828, 0.6519, 0.5641], ["Ge", "4e", 0.3587, 0.2162, 0.5821], ["O", "4e", 0.1399, 0.1613, 0.1352], ["O", "4e", 0.2662, 0.5247, 0.0485], ["O", "4e", 0.2921, 0.1564, 0.9224], ["O", "4e", 0.3093, 0.7407, 0.7946]], "relaxed_in": "r²SCAN", "starting_structure": "a guess, made by putting other elements into another crystal's structure, and relaxing or resizing it with learned potentials"}, "ground_state": {"method": "r²SCAN", "program": "dft", "energy_above_hull_meV_per_atom": 42, "magnetic_order": "none"}, "notes_on_the_results": {"notes": ["By Löwdin's projections, O1's p orbital along the axis of Vzz holds 1.55 electrons, and the two across it 1.76 each on average; O2's p orbital along the axis of Vzz holds 1.54 electrons, and the two across it 1.77 each on average; O4's p orbital along the axis of Vzz holds 1.54 electrons, and the two across it 1.76 each on average. These counts move charge from anions to cations, so they compare only between sites with like neighbours, and to about 0.03 electron. In our tests such counts followed large changes of a gradient, but not always those of about 10%.", "The remaining notes are on the crystal's structure and ground state.", "The crystal lies 42 meV per atom above another structure of this formula, a measured one (COD 2104154) in space group Pnma."]}, "run_times": {"this_property": ["r²SCAN single point with electric field gradients (28 atoms, 120 k-points): 7 s on 16 vCPUs (AMD EPYC).", "r²SCAN single point (28 atoms, 120 k-points): 19 s on 16 vCPUs (AMD EPYC).", "Together these used 6.9 vCPU-minutes."]}}